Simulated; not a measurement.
{"conductor": "Pd2Si (Fe2P type)", "space_group": "P-62m (189)", "shape": "a free-standing wire along [0001]", "atoms_in_the_bare_cut's_repeat": "Pd4Si2", "nominal_diameter_nm_at_r²SCAN's_lattice": 0.56, "series": ["The wires of Pd2Si (Fe2P type) along [0001]"], "about": "The ballistic conductance counts the channels that are open along the current, with the atoms at rest. It's the most that this perfect periodic structure could pass, with ideal contacts, and isn't a resistivity: a real line conducts far less once it's longer than a mean free path, and roughness can scatter its surface's states most.", "method": "Plane-wave PAW DFT in VASP, in r²SCAN, PBEsol, RPBE and PBEsol+SOC, at 450 eV, with the datasets Si and Pd, about 11 Å of vacuum and no dipole correction. The structure is r²SCAN's, and in PBEsol and RPBE it's scaled evenly to that method's own bulk volume, without being relaxed again. PBEsol+SOC adds spin–orbit coupling to PBEsol's converged potential, without further self-consistency. The self-consistent run, which gives the work function, has a Gaussian smearing of 0.06 eV, and k-points that span 60 Å or more. In its fixed potential we took the bands and their slopes at 83 k-points in r²SCAN, on a mesh that is 6 times as fine near the Fermi level. Our own script then continued each level linearly across its cell of that mesh, found the chemical potential at 300 K, and averaged the number of open channels over the electrons' energies. The bulk's values are calculated likewise, along the same direction. The nominal diameter and cross-section are those of a cylinder that holds the conductor's atoms at the bulk's mean volume for an atom. The excess energy is at 0 K, over as much of the bulk crystal as its atoms make. 1 fΩ m² is 10⁻¹⁵ Ω m², and one quantum is 77.5 µS.", "structure_found_by": "Of the round cuts of about this diameter through the crystal, we took the one that breaks the fewest bonds for its girth and keeps near the formula, by a count of bonds and not by DFT. It keeps r²SCAN's bulk lattice along its axis, in the shortest repeat. PBEsol relaxed all its atoms, both as cut and from a shaken start with no symmetry. The shaken one ended no lower, to within 4 meV, so r²SCAN then relaxed the other. Longer repeats and other packings weren't searched, so it needn't be the lowest form, and a real wire might reconstruct or break up. r²SCAN's relaxation has 0.1 eV of smearing, and k-points that span 80 Å or more. With those it also tried a start with parallel moments and one with mixed signs. No moment of 0.1 μB stayed that lowers the cell by 3 meV, so the final runs start with no spin. r²SCAN was also searched again with its final run's settings, from parallel and mixed moments, and the lowest settled state is taken if it's over 3 meV lower, in that method alone and with no further relaxation.", "tests": "Our sums gave free electrons' exact conductance within 1% in one, two and three dimensions, but they can miscount at a node or a small gap, usually upwards, unless the mesh there is very fine. Several metals' bulk conductances are within about 1% of those that a second code, our DFT code, gave by another method, and CoSi's and CuAl2's within 3%. A finer mesh moved most tested bulks' by at most about 1%. In six wires, of Cu, Ru, Mo, NiAl, CoSi and NbAs, a cutoff of 600 eV, 5 Å more vacuum or denser k-points in the self-consistent run moved r²SCAN's conductance by at most 1.3%, its excess energy by 0.2% and its work function by 0.09 eV (2%). Two other settings matter more. ", "lab_check": "The conductance hasn't been checked against measurements. The work functions missed our check, on 24 clean faces of ten elements, in films of 1.5 nm or more, against Derry, Kern and Worth's recommended values (as arXiv:1902.07811 quotes them). On average r²SCAN's were 0.28 eV (5.9%) off, PBEsol's 0.20 eV (4.2%) and RPBE's 0.41 eV (8.7%), mostly too low, where our mark was 5%. Their changes between faces were 38 to 43% off, against a mark of 35%, though about 89% had the right sign.", "doubts": ["Some of these results are doubtful; see the notes after them."], "results": {"r²SCAN": {"ballistic_conductance_along": {"[0001]": {"in_quanta_of_2e2_over_h": 4.22, "per_area_of_the_cross_section_per_fOhm_m2": 1.35, "the_bulk's_per_fOhm_m2": 0.469, "over_the_bulk's": 2.88, "quanta_with_the_chemical_potential_shifted_by_eV": {"-0.2": 3.96, "-0.1": 4.0, "+0.1": 4.93, "+0.2": 4.99}, "conductivity_over_the_bulk's_if_all_states_had_one_lifetime": 4.2}}, "density_of_states_at_the_chemical_potential_per_eV_and_atom_of_the_conductor": 0.512, "the_bulk's_density_of_states": 0.192, "work_function_eV": 3.95, "excess_energy_eV_per_atom": 1.086, "excess_energy_per_nominal_surface_J_m2": 1.71}, "PBEsol": {"lengths_scaled_by": 0.9935, "ballistic_conductance_along": {"[0001]": {"in_quanta_of_2e2_over_h": 4.51, "per_area_of_the_cross_section_per_fOhm_m2": 1.46, "the_bulk's_per_fOhm_m2": 0.478, "over_the_bulk's": 3.06, "quanta_with_the_chemical_potential_shifted_by_eV": {"-0.2": 3.99, "-0.1": 4.02, "+0.1": 4.98, "+0.2": 5.1}, "conductivity_over_the_bulk's_if_all_states_had_one_lifetime": 4.24}}, "density_of_states_at_the_chemical_potential_per_eV_and_atom_of_the_conductor": 0.74, "the_bulk's_density_of_states": 0.198, "work_function_eV": 4.09, "excess_energy_eV_per_atom": 1.181, "excess_energy_per_nominal_surface_J_m2": 1.88}, "RPBE": {"lengths_scaled_by": 1.0131, "ballistic_conductance_along": {"[0001]": {"in_quanta_of_2e2_over_h": 4.31, "per_area_of_the_cross_section_per_fOhm_m2": 1.34, "the_bulk's_per_fOhm_m2": 0.475, "over_the_bulk's": 2.83, "quanta_with_the_chemical_potential_shifted_by_eV": {"-0.2": 3.93, "-0.1": 4.0, "+0.1": 4.96, "+0.2": 5.02}, "conductivity_over_the_bulk's_if_all_states_had_one_lifetime": 3.94}}, "density_of_states_at_the_chemical_potential_per_eV_and_atom_of_the_conductor": 0.629, "the_bulk's_density_of_states": 0.212, "work_function_eV": 3.86, "excess_energy_eV_per_atom": 0.821, "excess_energy_per_nominal_surface_J_m2": 1.26}, "PBEsol+SOC": {"lengths_scaled_by": 0.9935, "ballistic_conductance_along": {"[0001]": {"in_quanta_of_2e2_over_h": 4.51, "per_area_of_the_cross_section_per_fOhm_m2": 1.46, "the_bulk's_per_fOhm_m2": 0.475, "over_the_bulk's": 3.08, "quanta_with_the_chemical_potential_shifted_by_eV": {"-0.2": 3.99, "-0.1": 4.02, "+0.1": 4.98, "+0.2": 5.08}, "conductivity_over_the_bulk's_if_all_states_had_one_lifetime": 4.28}}, "density_of_states_at_the_chemical_potential_per_eV_and_atom_of_the_conductor": 0.745, "the_bulk's_density_of_states": 0.199}}, "agreement_on_the_conductance_per_area": {"[0001]": {"range_across_methods_as_percent_of_their_mean": 8, "it_is": "above the bulk's in every method"}}, "inside_the_wire": {"about": "In r²SCAN. The shares of the conductance along [0001] weigh each state by its projections on the atoms' spheres, which favour d orbitals.", "a_bond_joins_atoms_of_the_ideal_cut_within_A": 3.06, "percent_of_the_bulk's_bonds_lost": 47, "mean_change_in_a_bond's_length_percent": -0.1, "widest_distance_across_between_nuclei_A": 3.9, "percent_of_atoms_that_lost_a_bond": 100, "percent_of_the_conductance_on_those": 100}, "structure_in_r²SCAN": {"repeat_A": [[3.5042, 0.0, 0.0]], "currents'_directions": {"[0001]": [1.0, 0.0, 0.0]}, "atoms_A": [["Pd", 0.0, 2.471, 6.144], ["Si", 1.752, 3.938, 5.824], ["Pd", 1.752, 5.579, 7.799], ["Si", 0.0, 4.11, 8.12], ["Pd", 0.0, 5.41, 5.633], ["Pd", 1.752, 2.641, 8.309]]}, "notes_on_the_results": {"doubts": ["An atom moved by 0.8 Å from the ideal cut, so this has partly rebuilt itself, and may no longer have the named faces or the crystal's packing.", "In r²SCAN the chemical potential is over 0.05 eV from the self-consistent run's Fermi level, so that run's k-points or smearing may be too coarse, and the work function may be as far off."]}, "run_times": ["r²SCAN relaxation of a bulk crystal, in VASP, 2 runs (9 atoms): 97 to 179 s each on 16 vCPUs (AMD EPYC, Intel Xeon).", "r²SCAN bands of a bulk crystal, in VASP (9 atoms): 724 s on 32 vCPUs (AMD EPYC).", "PBEsol relaxation of a bulk crystal, in VASP, 2 runs (9 atoms): 49 to 246 s each on 16 vCPUs (AMD EPYC).", "PBEsol bands of a bulk crystal, in VASP (9 atoms): 239 s on 32 vCPUs (AMD EPYC).", "RPBE relaxation of a bulk crystal, in VASP, 2 runs (9 atoms): 89 to 162 s each on 16 vCPUs (AMD EPYC).", "RPBE bands of a bulk crystal, in VASP (9 atoms): 246 s on 32 vCPUs (AMD EPYC).", "PBEsol bands with spin–orbit coupling of a bulk crystal, in VASP (9 atoms): 772 s on 32 vCPUs (AMD EPYC).", "PBEsol relaxation of a wire, in VASP, 2 runs (6 atoms): 197 to 336 s each on 16 vCPUs (AMD EPYC, Intel Xeon).", "r²SCAN relaxation of a wire, in VASP (6 atoms): 384 s on 16 vCPUs (AMD EPYC).", "r²SCAN single point of a wire, in VASP, 4 runs (6 atoms): 151 to 273 s each on 16 vCPUs (AMD EPYC).", "r²SCAN bands of a wire, in VASP (6 atoms): 458 s on 16 vCPUs (AMD EPYC).", "r²SCAN single point of a bulk crystal, in VASP (9 atoms): 136 s on 16 vCPUs (Intel Xeon).", "PBEsol bands of a wire, in VASP (6 atoms): 187 s on 16 vCPUs (AMD EPYC).", "PBEsol single point of a bulk crystal, in VASP (9 atoms): 63 s on 16 vCPUs (AMD EPYC).", "RPBE bands of a wire, in VASP (6 atoms): 154 s on 16 vCPUs (Intel Xeon).", "RPBE single point of a bulk crystal, in VASP (9 atoms): 77 s on 16 vCPUs (AMD EPYC).", "PBEsol bands with spin–orbit coupling of a wire, in VASP (6 atoms): 690 s on 16 vCPUs (AMD EPYC)."]}